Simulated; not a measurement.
{"formula": "PbAlO(BO3)", "space_group": "Pnma", "property": "the thermal expansion, the Grüneisen parameter, and the volume and bulk modulus when warm", "method": {"name": "quasi-harmonic phonons, starting from the crystal as relaxed in r²SCAN", "program": "The DFT code; the learned potential PET-OMAD; the learned potential PET-MAD; the learned potential PET-OMat", "settings": {"functional": "PBEsol", "axes": false}, "run_in": "PBEsol", "by_quantity": ["bulk modulus: PBEsol, Reuss's bound at 300 K, on the crystal relaxed again in that", "Grüneisen parameter: PBEsol, quasi-harmonic to first order, at 300 K, on the crystal relaxed again in that", "heat capacity: PBEsol, quasi-harmonic to first order, at constant pressure, with the electrons' part, if any, at 300 K, on the crystal relaxed again in that", "linear thermal expansion: PBEsol, quasi-harmonic to first order, at 300 K, on the crystal relaxed again in that; a mean over directions", "mean linear thermal expansion: PBEsol, quasi-harmonic to first order, on the crystal relaxed again in that; a mean over directions"], "in_general": "Phonons at a few wavevectors are calculated with the crystal pulled and pushed, after relaxing it in the chosen functional. Grüneisen's relation gives the expansion, at the volume of 0 K. Further anharmonicity and magnetic disorder are left out. For 50 simple crystals at 300 K, PBEsol and r²SCAN were typically 5–10% off measurement, and one time in ten a quarter off (Adachi, 2009; Corruccini and Gniewek, 1961; others). The DFT code gives the forces and stresses. Our own scripts take the compliance and the phonons by finite differences, and sum over the modes. Learned potentials, on structures that they relaxed, usually guide the choice of wavevectors and swelling.", "caveats": ["Learned potentials only chose its wavevectors and screened its stability.", "This first-order formula was chosen here over the full quasi-harmonic one because it matched measured expansions better, and this crystal may have been among those compared."]}, "caution": "Some of these results are doubtful; see the notes after them.", "values": {"mean_linear_thermal_expansion_at_300_K_by_PBEsol_in_10⁻⁶/K": 5.0, "mean_linear_thermal_expansion_from_300_to_1000_K_by_PBEsol_in_10⁻⁶/K": 6.4, "mean_Grüneisen_parameter_at_300_K_by_PBEsol": 0.41, "thermal_pressure_coefficient_at_300_K_by_PBEsol_in_MPa/K": 0.96, "Reuss_bulk_modulus_at_300_K_by_PBEsol_in_GPa": "64.5 (and 65.2 at 0 K without vibrations)", "heat_capacity_at_constant_pressure_at_300_K_by_PBEsol_in_J/(K·mol_of_atoms)": 16.5, "volume_at_300_K_with_vibrations_by_PBEsol_in_Å³_per_atom": "11.66 (and 11.55 without them)", "mean_linear_thermal_expansion_at_300_K_in_the_full_quasi-harmonic_approximation_by_PBEsol_in_10⁻⁶/K": 5.0, "share_of_the_positive_part_of_the_expansion_at_300_K_that_modes_with_a_negative_Grüneisen_parameter_cancel_by_PBEsol_in_%": 21}, "structure": {"cell": {"a": 7.026, "b": 5.747, "c": 8.044}, "sites": [["Pb", "4c", 0.0688, 0.25, 0.362], ["Al", "4a", 0, 0, 0], ["B", "4c", 0.271, 0.25, 0.7571], ["O", "4c", 0.1642, 0.25, 0.9005], ["O", "4c", 0.4022, 0.25, 0.3888], ["O", "8d", 0.1729, 0.5437, 0.1842]], "relaxed_in": "r²SCAN", "starting_structure": "a measured one from the Crystallography Open Database"}, "notes_on_the_results": {"notes": ["Thermal expansion, quasi-harmonic to first order, in the DFT code with PBEsol, after relaxing the crystal again in that method, to 11.55 Å³ per atom. The phonons are frozen waves at 4 special wavevectors, in supercells of up to 56 atoms, with the crystal pulled and pushed by up to 0.8%. As a check, a set that samples the zone more coarsely (one special wavevector, in a supercell of 56 atoms) gives a mean coefficient of 4.2 × 10⁻⁶/K and a mean Grüneisen parameter of 0.35. Both sets were chosen by the learned potential PET-OMAD, which gives 28.7 × 10⁻⁶/K for the mean coefficient, on a structure that the potential relaxed and DFT didn't.", "At 300 K the mean linear coefficient is 5.0 × 10⁻⁶/K. The mean coefficient is 3.7 at 200 K, 5.7 at 400 K, 6.1 at 500 K, 6.6 at 700 K, 7.0 at 1000 K and 7.1 at 1300 K, and averages 6.4 from 300 to 1000 K. The modes and the stiffness are kept as at 0 K, so a real crystal's coefficient usually rises further when hot. At 100 K these wavevectors give 1.6, which may be far off, since they stand poorly for the lowest modes.", "At 300 K the coefficient is the mean Grüneisen parameter, 0.41, times the heat capacity, 2.36 J/(K cm³), over three times the bulk modulus, 64.7 GPa by Reuss's bound, all at the volume that zero-point motion gives at 0 K. The first two multiply to the thermal pressure coefficient, by which the pressure rises at fixed volume: 0.96 MPa/K. The full quasi-harmonic approximation, which lets the crystal soften as it swells and here, as a simplification, takes each frequency as a straight line in the strain, gives 5.0 × 10⁻⁶/K, and in insulators tends to overshoot.", "The lowest third of the modes, at 157 cm⁻¹ on average and with 42% of their kinetic energy on Pb, have a Grüneisen parameter of 0.33, and add 1.9 × 10⁻⁶/K to the mean coefficient. For the middle third (415 cm⁻¹, 72% on O) those are 0.57 and 2.5, and for the highest (875 cm⁻¹, 58% on O) 0.27 and 0.5. In the coarser set of wavevectors the parameters differ from these by up to 0.15, and the frequencies by up to 2%.", "Modes with a negative Grüneisen parameter, which stiffen as the crystal swells, take 1.4 × 10⁻⁶/K from the mean coefficient, which is 21% of what the rest adds. In the coarser set that share is 27%. They lie at 131 cm⁻¹ on average, with 47% of their kinetic energy on Pb.", "Zero-point motion changes the static crystal's volume by +0.74%, and warming to 300 K by a further +0.23%, which makes 11.66 Å³ per atom. That takes the bulk modulus from the static crystal's 65.2 GPa to 64.5. The heat capacity at 300 K is 16.5 J/(K·mol of atoms) at constant volume, and 16.5 at constant pressure.", "The calculated modes' frequencies follow, in cm⁻¹ at the volume of 0 K, with each one's Grüneisen parameter under an even pressure in brackets. At q = (0, 0, 1/2), which stands for 25.0% of the zone: 2 × 50 (−0.63), 2 × 58 (0.71), 2 × 69 (−0.32), 2 × 75 (1.54), 2 × 93 (0.40), 2 × 112 (1.05), 2 × 142 (1.58), 2 × 147 (−0.90), 2 × 182 (−0.81), 2 × 197 (−0.88), 2 × 224 (1.46), 2 × 236 (0.75), 2 × 254 (1.14), 2 × 291 (1.02), 2 × 305 (0.40), 2 × 315 (0.83), 2 × 331 (−0.22), 2 × 337 (0.57), 2 × 360 (0.05), 2 × 396 (−0.01), 2 × 408 (0.74), 2 × 409 (1.06), 2 × 422 (0.94), 2 × 447 (0.94), 2 × 486 (0.36), 2 × 525 (0.33), 2 × 550 (0.40), 2 × 554 (0.64), 2 × 634 (0.06), 2 × 637 (0.40), 2 × 645 (0.19), 2 × 653 (0.47), 2 × 678 (0.36), 2 × 681 (0.48), 2 × 685 (−0.04), 2 × 722 (0.17), 2 × 940 (0.31), 2 × 943 (0.34), 2 × 1226 (0.47), 2 × 1230 (0.47), 2 × 1253 (0.27), 2 × 1316 (0.28). At q = (1/2, 0, 1/2), which stands for 25.0% of the zone: 2 × 42 (1.47), 2 × 61 (1.28), 2 × 68 (−0.67), 2 × 78 (−0.57), 2 × 82 (0.66), 2 × 116 (1.33), 2 × 146 (1.80), 2 × 148 (0.34), 2 × 186 (−0.38), 2 × 200 (−0.82), 2 × 217 (0.19), 2 × 234 (0.46), 2 × 248 (2.53), 2 × 302 (0.35), 2 × 321 (0.35), 2 × 325 (0.26), 2 × 328 (0.57), 2 × 360 (1.15), 2 × 361 (0.71), 2 × 369 (−0.07), 2 × 378 (0.06), 2 × 421 (0.65), 2 × 427 (1.32), 2 × 436 (0.54), 2 × 477 (0.67), 2 × 536 (0.36), 2 × 541 (0.49), 2 × 543 (0.36), 2 × 640 (0.45), 2 × 641 (0.16), 2 × 646 (0.17), 2 × 659 (0.41), 2 × 676 (0.49), 2 × 676 (0.24), 2 × 689 (0.03), 2 × 721 (0.18), 2 × 939 (0.32), 2 × 946 (0.32), 2 × 1228 (0.47), 2 × 1228 (0.48), 2 × 1269 (0.24), 2 × 1295 (0.24). At q = (0, 1/2, 1/2), which stands for 25.0% of the zone: 2 × 55 (−1.70), 2 × 62 (1.01), 2 × 65 (−0.73), 2 × 93 (0.25), 2 × 98 (1.20), 2 × 105 (0.68), 2 × 157 (−0.05), 2 × 161 (−0.60), 2 × 178 (−0.51), 2 × 218 (0.21), 2 × 229 (−0.73), 2 × 262 (0.56), 2 × 284 (1.41), 2 × 290 (1.32), 2 × 300 (0.40), 2 × 309 (0.19), 2 × 330 (1.37), 2 × 351 (0.96), 2 × 368 (0.10), 2 × 384 (0.10), 2 × 409 (1.15), 2 × 412 (1.09), 2 × 415 (0.34), 2 × 428 (0.32), 2 × 451 (0.60), 2 × 499 (0.15), 2 × 562 (0.55), 2 × 573 (0.60), 2 × 625 (0.09), 2 × 630 (0.31), 2 × 644 (0.39), 2 × 649 (0.22), 2 × 684 (0.02), 2 × 684 (0.41), 2 × 695 (0.38), 2 × 703 (0.19), 2 × 939 (0.31), 2 × 942 (0.33), 2 × 1223 (0.37), 2 × 1249 (0.40), 2 × 1259 (0.27), 2 × 1336 (0.37). At q = (1/2, 1/2, 1/2), which stands for 25.0% of the zone: 4 × 65 (−0.03), 4 × 75 (−0.56), 4 × 102 (1.18), 4 × 166 (−0.54), 4 × 199 (1.02), 4 × 230 (0.14), 4 × 296 (0.08), 4 × 311 (1.00), 4 × 354 (0.71), 4 × 358 (0.91), 4 × 399 (0.40), 4 × 431 (0.73), 4 × 477 (0.33), 4 × 566 (0.53), 4 × 634 (0.23), 4 × 645 (0.32), 4 × 685 (0.27), 4 × 695 (0.21), 4 × 940 (0.32), 4 × 1236 (0.39), 4 × 1290 (0.29). Here q is in the reciprocal axes of the conventional cell.", "In DFT the crystal is stable at the wavevectors that were calculated, near the volume that zero-point motion gives it. It is stable throughout the zone in the learned potential PET-OMAD, on a structure that the potential relaxed and DFT didn't. But in the learned potentials PET-MAD and PET-OMat, which relax the structure in place of DFT, the crystal has imaginary modes of 49i and 45i cm⁻¹ at rest or under a slight strain. None of the distortions that DFT tried, frozen in with nothing relaxed, lowers its energy noticeably. If it has a very soft mode after all, DFT's wavevectors miss what that adds. Left out are defects, melting and other changes of phase, and any anharmonicity beyond the modes' shift with strain."], "on_the_method": {"caveats": ["The modes and the stiffness are kept as at 0 K, so a real crystal's coefficient usually rises further when hot. At 100 K these wavevectors give 1.6, which may be far off, since they stand poorly for the lowest modes.", "In DFT the crystal is stable at the wavevectors that were calculated, near the volume that zero-point motion gives it. It is stable throughout the zone in the learned potential PET-OMAD, on a structure that the potential relaxed and DFT didn't. But in the learned potentials PET-MAD and PET-OMat, which relax the structure in place of DFT, the crystal has imaginary modes of 49i and 45i cm⁻¹ at rest or under a slight strain."]}}, "run_times": {"this_calculation": ["PBEsol single point, 37 runs (28 atoms): from 10 s (72 k-points) to 32 s (120 k-points) on 4 vCPUs (AMD EPYC), summing to 8.5 min.", "PBEsol single point, 122 runs: from 9 s (28 atoms, 120 k-points) to 42 s (56 atoms, 24 k-points) on 16 vCPUs, summing to 35 min.", "PBEsol relaxation (28 atoms, 36 k-points, 6 steps): 20 s on 4 vCPUs (AMD EPYC).", "The learned potential PET-OMAD, relaxation, and quasi-harmonic phonons in supercells (28-atom unit cell): 3.4 min on 4 vCPUs (AMD EPYC).", "The learned potential PET-MAD, relaxation, and quasi-harmonic phonons in supercells (28-atom unit cell): 4.2 min on 4 vCPUs (AMD EPYC).", "The learned potential PET-OMat, relaxation, and quasi-harmonic phonons in supercells (28-atom unit cell): 3.3 min on 4 vCPUs (AMD EPYC).", "The learned potential PET-MAD, search for soft phonons and shears in small supercells, with nothing relaxed (28-atom unit cell, 8 irreducible q-points): 71 s on 4 vCPUs (AMD EPYC).", "The learned potential PET-OMat, search for soft phonons and shears in small supercells, with nothing relaxed (28-atom unit cell, 8 irreducible q-points): 48 s on 4 vCPUs (AMD EPYC).", "Together these used 11 vCPU-hours."]}}